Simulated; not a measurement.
{"formula": "Ag5SbS4", "space_group": "Cmc2_1", "property": "an insulator's gap by GW with its levels iterated, and r²SCAN's screening held", "method": {"name": "evGW₀, starting from the crystal as relaxed in r²SCAN", "program": "VASP 6.6.1; our DFT code", "as_run": ["evGW₀, by VASP on top of our DFT code's G₀W₀, on the structure that r²SCAN relaxed in our DFT code, without spin–orbit coupling or phonons. The levels in G are iterated, while the orbitals and the screening stay r²SCAN's."], "by_quantity": ["band gap, least direct gap: evGW₀"], "in_general": "The quasiparticle levels are put back into the Green's function until they reproduce themselves, while the orbitals and the screening stay r²SCAN's. That suits s and p semiconductors, and fails where r²SCAN's bands are poor. Spin–orbit coupling and phonons are left out. On nine simple solids it missed measured gaps, with phonons' effect removed, by 0.1 eV on average and 0.4 at worst. Those tests extrapolated the basis, where this calculation takes our DFT code's correction for it, and their errors needn't hold where compact d or f levels form a band edge. Our DFT code calculates the first step and VASP the further cycles. Our own scripts extrapolate the first step in k-points, apply our DFT code's correction for the incomplete basis, add the cycles' change, and interpolate onto denser bands."}, "notes": ["evGW₀, by VASP on top of our DFT code's G₀W₀, on the structure that r²SCAN relaxed in our DFT code, without spin–orbit coupling or phonons. The levels in G are iterated, while the orbitals and the screening stay r²SCAN's."], "caution": "Some of these results are doubtful; see the notes after them.", "values": {"band_gap_by_evGW₀_in_eV": 1.71, "least_direct_gap_by_evGW₀_in_eV": 1.71}, "structure": {"cell": {"a": 7.79, "b": 12.387, "c": 8.811}, "sites": [["Ag", "4a", 0, 0.1426, 0], ["Ag", "8b", 0.1927, 0.0592, 0.3485], ["Ag", "8b", 0.1845, 0.3776, 0.161], ["Sb", "4a", 0, 0.3267, 0.5645], ["S", "4a", 0, 0.0254, 0.6522], ["S", "4a", 0, 0.4843, 0.9713], ["S", "8b", 0.2318, 0.2659, 0.3974]], "relaxed_in": "r²SCAN", "starting_structure": "a measured one from the Crystallography Open Database"}, "notes_on_the_results": {"notes": ["Band gap by evGW₀: 1.71 eV, direct, at Γ.", "Between the two edge states r²SCAN gives a gap of 1.02 eV, one step of GW from it gives 1.61 and evGW₀ gives 1.71.", "One step keeps only the share Z of the correction, 0.75 at the top and 0.78 at the bottom.", "Convergence: the first step is our DFT code's, extrapolated in its k-mesh, and with that program's own correction for its incomplete basis, which VASP's cycles lack. What the cycles add to it is VASP's, on 4 k-points with the screening cut off at 100 eV. The numerical error is about ±0.27 eV, its largest part from the first step. That error's share from the basis isn't measured for this crystal, but is taken as 40% of G₀W₀'s correction for it, and at least 0.25 eV, with more for the cycles.", "The compact d levels of Ag converge very slowly with the basis in GW, so where they form a band edge, the gap rests on our DFT code's correction for that basis, and may be off by a few tenths of an eV. Spin–orbit coupling narrows r²SCAN's gap by 0.03 eV, which isn't included."], "on_the_method": {"caveats": ["The compact d levels of Ag converge very slowly with the basis in GW, so where they form a band edge, the gap rests on our DFT code's correction for that basis, and may be off by a few tenths of an eV.", "The numerical error is about ±0.27 eV, its largest part from the first step. That error's share from the basis isn't measured for this crystal, but is taken as 40% of G₀W₀'s correction for it, and at least 0.25 eV, with more for the cycles."], "uncertainty_of_the_calculation": {"band gap": "0.27 eV"}}}, "run_times": {"this_calculation": ["Our DFT code, G₀W₀@r²SCAN quasiparticle energies with their ground state, 2 runs (20 atoms, 1,099 bands, 100 eV screening cutoff): 37 s (8 k-points) and 1.8 min (16 k-points) on 16 vCPUs.", "Our DFT code, G₀W₀@r²SCAN quasiparticle energies without the basis correction, with their ground state (20 atoms, 16 k-points, 1,099 bands, 100 eV screening cutoff): 2.6 min on 16 vCPUs (Intel Xeon).", "Our DFT code, G₀W₀@r²SCAN quasiparticle energies with the basis correction, with their ground state (20 atoms, 16 k-points, 693 bands, 101 eV screening cutoff): 2.4 min on 16 vCPUs (Intel Xeon).", "Our DFT code, r²SCAN single point with band energies, 2 runs (20 atoms, 36 k-points): 21 s (bands at 4 k-points) and 23 s (bands at 1 k-point) on 4 vCPUs (Intel Xeon).", "Our DFT code, r²SCAN+SOC single point with band energies (20 atoms, 36 k-points, with a search for the band edges over many further k-points): 61 s on 16 vCPUs (AMD EPYC)."]}}